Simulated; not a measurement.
{"formula": "Cd2TeS", "space_group": "R3m", "property": "band gap", "method": {"name": "HSE06, without phonons or spin–orbit coupling, but for the values that name the coupling", "program": "dft"}, "notes": ["The change that spin–orbit coupling makes to the gap is from HSE06 made self-consistent with it.", "In our tests on 16 gaps under 4 eV, HSE06 with the coupling was 0.2 eV narrower than measured on average, and it can be 1 eV narrower in an ionic crystal.", "The remaining notes are on the crystal's structure and ground state.", "The ground state's two gaps alone don't show whether spin–orbit coupling has inverted the bands."], "caution": "The crystal's structure or ground state is in some doubt; see the notes after the results.", "structure": {"cell": {"a": 4.365, "c": 21.5}, "sites": [["Cd", "3a", 0, 0, 0], ["Cd", "3a", 0, 0, 0.4827], ["Te", "3a", 0, 0, 0.6138], ["S", "3a", 0, 0, 0.1175]], "relaxed_in": "r²SCAN+rVV10", "starting_structure": "a calculated one from the Alexandria database"}, "values": {"band_gap_eV": 0.88, "gap_type": "direct", "valence_top_at": "Γ", "conduction_bottom_at": "Γ", "least_direct_gap_eV": 0.88, "band_gap_with_spin_orbit_eV": 0.59, "least_direct_gap_with_spin_orbit_eV": 0.59}, "ground_state": {"method": "r²SCAN+rVV10", "program": "dft", "energy_above_hull_meV_per_atom": 52, "band_gap_eV": 0.42, "band_gap_with_spin_orbit_eV": 0.17, "magnetic_order": "none"}, "notes_on_the_results": {"notes": ["The remaining notes are on the crystal's structure and ground state.", "Another structure of this formula, one from Alexandria in space group I-42d, lies 33 meV per atom below the crystal."], "on_the_method": {"known_error": "In our tests on 27 semiconductors to which it gave under 1 eV, HSE06 missed the measured gap by 0.2 eV on average."}}, "run_times": {"this_property": ["HSE06 single point with band energies (4 atoms, 108 k-points, bands at 1 k-point): 16 s on 16 vCPUs (AMD EPYC).", "HSE06+SOC single point (4 atoms, 108 k-points): 67 s on 16 vCPUs (AMD EPYC).", "HSE06+SOC single point with band energies (4 atoms, 108 k-points, bands at 3 k-points): 2.1 min on 16 vCPUs (AMD EPYC).", "Together these used 57 vCPU-minutes."]}}